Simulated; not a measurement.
{"material": "amorphous Ge₁₁Se₅₂Te₃₇", "family": "selector and phase-change alloys", "design": {"base": "Se", "second": "Te", "second_percent": 37, "third": "Ge", "third_percent": 11, "fourth": null, "fourth_percent": 0}, "nominal_atomic_percent": {"Ge": 11.0, "Se": 52.0, "Te": 37.0}, "method": "One cell of this glass, which learned potentials quenched from the melt and DFT then relaxed. One cell's values scatter about the glass's. The melts were cooled under a load, which was chosen to bring six trial glasses near their measured densities. So fast a quench leaves more disorder than a real glass has, and the composition may really crystallise or unmix. VASP then calculated the cells in r²SCAN+rVV10 at one k-point, without spin. A cell counts as relaxed if no force is over 0.15 eV/Å. A learned potential proposes how the ions follow a strain or a field, and directions in which it slides are pinned. That can leave one cell's modulus a fifth too high. The moduli are Voigt's averages, an upper bound. Neighbours are counted within 0.4 Å of the sum of their covalent radii but not across four-membered rings, and their means are over the atoms. The mean bond length averages each kind of bond's median. The formation energy is from the elements' crystals and molecules, whose runs had their own cutoff and k-meshes, with no correction. The electrons' responses are plain r²SCAN's. The spectrum is of independent electrons on a finer mesh, with the empty bands raised by HSE06's shift. Tauc's line is fitted where α is 100,000 to 400,000 per cm. The index is at 1550 nm, from that spectrum alone. The index leaves out the defects' absorption, below the Tauc gap or under 0.25 eV in r²SCAN. A nearly gapless cell's index can be a fifth from the others'.", "check_against_measurements": {"summary": "Against measurements on chalcogenide films and glasses, this method's mean error, and its root-mean-square error in a change, were: density 3% low and 4% (32 cases, and 1 with no value); Young's modulus 14% low and 20% (32 cases); index 7% high and 11% (18 cases); dielectric constant κ 4% high and 24% (8 cases, and 2 with no value); Tauc gap 22% low and 29% (27 cases). Over amorphous materials of all sorts, they were 1% high and 2% for 50 bond lengths, and 1% high and 13% for 53 coordination numbers. Between like materials the Tauc gap did no better than predicting no change. There were too few cases to judge dielectric constant κ. No formation energy or thermal conductivity was compared.", "properties": {"density": {"bar": "met", "least_change_taken_as_resolved": "10%"}, "Young's modulus": {"bar": "missed, with an error in a change of 20%, against a bar of 13% and 44% for predicting no change", "least_change_taken_as_resolved": "22%"}, "refractive index": {"bar": "missed, with an error in a change of 11%, against a bar of 3.5% and 22% for predicting no change", "least_change_taken_as_resolved": "13%"}, "mean bond length": {"bar": "missed, with an error in a change of 2.7% among films, against a bar of 2% and 22% for predicting no change", "least_change_taken_as_resolved": "4%"}, "mean coordination number": {"bar": "missed, with an error in a change of 13% (15% among films), against a bar of 10% and 69% for predicting no change", "least_change_taken_as_resolved": "17%"}}, "failed": {"Tauc gap, between like materials": "an error in a change of 29%, against a bar of 9% and 24% for predicting no change"}}, "atoms_in_the_cell": {"Ge": 11, "Se": 52, "Te": 37}, "density_g_per_cm3": 4.861, "youngs_modulus_gpa": 15.932, "mean_coordination": 2.34, "mean_bond_length_angstrom": 2.533, "formation_energy_ev_per_atom": 0.006, "bulk_modulus_gpa": 13.429, "shear_modulus_gpa": 6.117, "failures": [], "structure_from_the_learned_potential": {"cubic_cell_side_angstrom": 14.852, "positions_angstrom": {"Ge": [[9.689, 14.279, 6.866], [10.164, 10.0, 3.609], [13.276, 13.441, 7.556], [0.921, 6.766, 13.581], [10.577, 7.237, 12.122], [7.37, 2.353, 3.063], [14.738, 10.454, 2.019], [6.881, 9.464, 8.725], [9.603, 8.325, 6.149], [3.855, 11.004, 7.453], [0.348, 11.646, 9.177]], "Se": [[4.474, 14.428, 1.638], [10.264, 6.419, 9.907], [10.694, 13.663, 12.728], [5.211, 9.059, 7.049], [3.415, 3.584, 8.573], [9.742, 6.026, 6.491], [6.994, 5.638, 4.673], [12.533, 12.983, 0.458], [2.667, 11.611, 5.524], [10.014, 12.401, 3.63], [5.483, 12.685, 7.981], [1.786, 2.885, 1.301], [2.438, 10.529, 9.337], [13.811, 11.108, 7.313], [8.483, 2.564, 5.154], [7.002, 7.647, 10.265], [1.255, 14.075, 2.344], [13.116, 2.918, 2.838], [14.14, 8.204, 2.524], [5.791, 0.952, 10.845], [2.343, 12.73, 12.414], [11.169, 13.616, 8.605], [3.203, 1.896, 6.964], [12.713, 6.208, 12.381], [13.626, 11.584, 3.779], [4.656, 13.194, 12.872], [0.385, 6.894, 8.079], [6.275, 11.43, 9.89], [2.564, 7.388, 0.329], [14.054, 11.251, 14.72], [6.684, 7.779, 0.557], [11.66, 9.058, 5.177], [2.23, 10.849, 1.967], [0.242, 14.015, 8.992], [1.269, 8.166, 11.705], [10.434, 4.237, 10.82], [14.101, 10.948, 11.176], [8.064, 0.504, 1.746], [5.08, 2.473, 3.736], [1.221, 4.471, 13.372], [9.195, 9.666, 8.102], [9.035, 6.391, 13.713], [8.146, 9.037, 4.394], [13.538, 7.277, 14.318], [11.923, 0.483, 11.565], [5.717, 13.55, 3.488], [7.911, 0.126, 8.185], [13.418, 14.845, 5.694], [8.683, 13.428, 11.62], [7.534, 4.276, 1.606], [10.598, 9.623, 12.125], [10.585, 9.604, 1.311]], "Te": [[4.115, 13.855, 5.442], [13.503, 13.881, 2.692], [1.533, 1.521, 3.385], [9.249, 2.274, 9.23], [1.258, 8.546, 6.335], [2.527, 6.793, 9.808], [7.13, 9.74, 13.873], [4.89, 5.043, 12.504], [10.595, 3.156, 14.436], [10.462, 1.547, 1.855], [4.056, 5.745, 7.346], [4.773, 7.992, 11.452], [5.006, 4.042, 1.169], [7.021, 5.957, 7.27], [13.616, 5.546, 5.731], [11.799, 4.902, 3.738], [12.414, 4.145, 7.765], [7.376, 0.573, 12.776], [8.667, 11.263, 0.758], [1.217, 14.835, 13.25], [2.117, 1.65, 11.189], [4.913, 2.415, 13.805], [7.669, 4.74, 12.001], [5.298, 12.318, 0.301], [4.782, 6.542, 3.789], [11.958, 10.031, 10.019], [14.38, 2.262, 8.041], [2.294, 9.823, 14.472], [5.716, 1.689, 6.231], [6.665, 3.137, 9.612], [12.851, 1.908, 13.512], [14.336, 4.055, 0.749], [5.183, 8.867, 2.377], [10.776, 1.176, 5.245], [0.022, 3.292, 10.606], [8.35, 12.5, 5.535], [1.357, 7.378, 3.829]]}}, "structure_relaxed_by_dft": {"cubic_cell_side_angstrom": 14.871, "positions_angstrom": {"Ge": [[9.53, 14.345, 6.808], [10.175, 10.015, 3.708], [13.16, 13.42, 7.505], [0.899, 6.632, 13.635], [10.691, 7.311, 12.243], [7.468, 2.418, 3.005], [14.689, 10.354, 2.046], [6.807, 9.496, 8.711], [9.606, 8.387, 6.261], [3.87, 11.113, 7.427], [0.363, 11.714, 9.149]], "Se": [[4.35, 14.305, 1.499], [10.184, 6.683, 9.999], [10.866, 13.503, 12.575], [5.205, 9.155, 6.975], [3.323, 3.449, 8.406], [9.707, 6.072, 6.65], [6.828, 5.616, 4.646], [12.624, 12.943, 0.436], [2.649, 11.695, 5.508], [10.078, 12.416, 3.778], [5.516, 12.781, 7.952], [1.89, 2.88, 1.323], [2.497, 10.692, 9.364], [13.754, 11.078, 7.397], [8.425, 2.588, 5.169], [6.671, 7.652, 10.246], [1.572, 13.951, 2.142], [13.294, 2.883, 3.045], [14.051, 8.108, 2.634], [5.892, 0.944, 11.005], [2.211, 12.685, 12.899], [11.003, 13.509, 8.49], [2.976, 2.041, 6.568], [12.728, 6.053, 12.47], [13.673, 11.617, 3.778], [4.562, 12.81, 12.799], [0.265, 7.42, 8.167], [6.209, 11.478, 9.869], [2.607, 7.233, 0.287], [14.067, 11.169, 14.738], [6.656, 7.966, 0.423], [11.683, 9.06, 5.282], [2.178, 10.635, 2.053], [0.087, 14.077, 8.97], [1.063, 8.009, 11.707], [10.259, 4.416, 10.784], [14.283, 11.013, 11.214], [8.222, 0.5, 1.787], [5.116, 2.546, 3.441], [1.231, 4.344, 13.372], [9.139, 9.75, 8.179], [9.169, 6.489, 13.828], [8.17, 8.984, 4.458], [13.552, 7.128, 14.408], [12.139, 0.301, 11.512], [5.718, 13.561, 3.386], [7.816, 0.277, 8.18], [13.306, 14.76, 5.598], [8.718, 13.491, 11.704], [7.882, 4.315, 1.571], [10.874, 9.684, 12.374], [10.65, 9.618, 1.411]], "Te": [[4.151, 13.936, 5.359], [13.711, 13.869, 2.588], [1.611, 1.353, 3.311], [9.215, 2.377, 9.117], [1.32, 8.637, 6.208], [2.297, 6.499, 9.814], [7.353, 9.91, 13.835], [4.72, 4.772, 12.212], [10.804, 3.144, 14.442], [10.618, 1.503, 1.878], [3.891, 5.74, 7.402], [4.304, 8.054, 11.108], [5.426, 4.504, 0.966], [7.116, 5.994, 7.185], [13.557, 5.575, 5.931], [11.935, 4.903, 3.815], [12.331, 4.3, 8.061], [7.449, 0.59, 12.938], [8.888, 11.391, 0.753], [1.661, 0.215, 13.617], [2.169, 1.528, 11.231], [4.987, 2.565, 13.904], [7.742, 4.814, 12.033], [5.495, 12.206, 0.242], [4.803, 6.819, 3.701], [12.053, 10.183, 10.174], [14.071, 2.163, 8.196], [2.29, 9.701, 14.562], [5.546, 1.801, 5.93], [6.655, 3.247, 9.871], [12.951, 1.63, 13.614], [14.396, 3.838, 0.769], [5.324, 9.158, 2.324], [10.772, 1.219, 5.283], [14.798, 3.078, 10.737], [8.166, 12.581, 5.453], [1.253, 7.228, 3.832]]}}, "run_times": ["melt and quench on a learned NEP in LAMMPS, and an anneal on PET-MAD-S 1.6, 6 runs (100 atoms): 1,525 to 1,593 s each on 4 vCPUs (AMD EPYC).", "r²SCAN+rVV10 relaxation in VASP, 6 runs (100 atoms): 735 to 3,504 s each on 16 vCPUs (AMD EPYC, Intel Xeon).", "r²SCAN response to a field in VASP, with no result, 3 runs: 88 to 6,719 s each on 16 vCPUs (Intel Xeon).", "r²SCAN+rVV10 elastic constants in VASP, 6 runs (100 atoms): 988 to 3,037 s each on 16 vCPUs (AMD EPYC, Intel Xeon).", "HSE06 levels in VASP, 4 runs (100 atoms): 202 to 309 s each on 16 vCPUs (AMD EPYC, Intel Xeon).", "r²SCAN optical spectrum in VASP, 4 runs (100 atoms): 716 to 972 s each on 16 vCPUs (AMD EPYC, Intel Xeon).", "r²SCAN response to a field in VASP (100 atoms): 3,190 s on 16 vCPUs (AMD EPYC).", "r²SCAN+rVV10 force constants in VASP (100 atoms): 1,777 s on 16 vCPUs (AMD EPYC)."]}